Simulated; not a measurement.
{"formula": "Cs3Ce2PuSe6", "space_group": "C2/m", "property": "refractive index and optical absorption", "method": {"name": "r²SCAN+rVV10 by independent particles, moved to HSE06's gap, without excitons, local fields, phonons or spin–orbit coupling", "program": "dft", "known_error": "We have no test on magnets, and in our tests on 54 other crystals with direct gaps over 1.2 eV, it missed the refractive index measured below the gap by 3% on average."}, "notes": ["Spin–orbit coupling, which is left out, splits a partly filled f shell, and may change the gap and this spectrum markedly.", "The onsets share the error of HSE06's gap. We have no test on such magnets, and in our tests on four magnetic dioxides of actinides HSE06 missed the measured gap by 0.3 eV on average.", "Coordinates of k are in the reciprocal axes of the conventional cell.", "The remaining notes are on the crystal's structure and ground state.", "r²SCAN leaves the 4f electron of trivalent Ce at the Fermi level, which can make an insulator a metal. A partly filled 4f shell has several states in r²SCAN, and a calculation can end in one that is up to 0.1 eV per atom above the lowest.", "A partly filled 5f shell has several states in r²SCAN, and a calculation can end in one that is up to 0.1 eV per atom above the lowest, with another gap and another ranking of the magnetic orders.", "r²SCAN puts the filled 5f levels of plutonium too high and the empty ones too low, so the real gap may be much wider than r²SCAN's.", "r²SCAN+rVV10 can choose the wrong magnetic order, or give one to a crystal that really has none."], "caution": "Some of these results are doubtful; see the notes after them.", "values": {"refractive_index_at_long_wavelengths": 2.09, "electronic_permittivity": 4.37, "refractive_index_at_589_nm": 2.16, "refractive_index_at_589_nm_by_polarisation": {"nearly perpendicular to the ab plane": 2.08, "at 3° from a": 2.19, "along b": 2.21}, "birefringence_at_long_wavelengths": 0.103, "birefringence_at_589_nm": 0.132, "abbe_number": null, "onset_of_direct_absorption_at_1_per_μm_eV": 2.66, "onset_above_band_gap_eV": 0.32, "onset_of_direct_absorption_at_10_per_μm_eV": 4.51, "direct_absorption_at_589_nm_per_μm": 0, "efficiency_of_an_ideal_solar_cell_0.5_μm_thick_by_direct_absorption_percent": 4.2}, "structure": {"cell": {"a": 7.577, "b": 13.18, "c": 8.678, "beta": 107.01}, "sites": [["Cs", "2a", 0, 0, 0], ["Cs", "4g", 0, 0.3321, 0], ["Ce", "4h", 0, 0.1665, 0.5], ["Pu", "2d", 0, 0.5, 0.5], ["Se", "4i", 0.2348, 0, 0.6908], ["Se", "8j", 0.2272, 0.335, 0.69]], "relaxed_in": "r²SCAN+rVV10", "starting_structure": "a calculated one from the Alexandria database"}, "ground_state": {"method": "r²SCAN+rVV10", "program": "dft", "energy_above_hull_meV_per_atom": 1, "magnetic_order": "ferromagnetic", "kind_of_order_is_decided_in_this_method": false}, "notes_on_the_results": {"notes": ["Every transition is moved up by 2.23 eV, which makes the least direct gap 2.66 eV, as in HSE06. The band gap in HSE06 is 2.34 eV, and without phonons nothing is absorbed between the two.", "The transition across r²SCAN+rVV10's least direct gap, at a point near k = (0.25, 0, 0.25), is forbidden or nearly so: its Kane energy 2|p|²/m is under 0.01 eV. No transition at that point up to 3.0 eV higher has a mean Kane energy of 1 eV.", "Some polarisation reaches 1 per μm at 2.66 eV, but from 2.85 to 3.17 eV none does, and only at 3.69 eV do they all. The first polarisation lies along b and the last at 29° from c, 90° apart. In between, the strongest absorption falls back to 0.00 per μm, at 2.96 eV.", "Up to 10 eV, the mean ε₂, smoothed by 0.1 eV, has peaks of 1.5 at 4.7 eV, 5.3 at 6.0 eV and 7.7 at 8.9 eV.", "The mean index rises by 0.0726 from 656 to 486 nm, for an Abbe number of 16.0, which doesn't count, since the crystal absorbs at or near those wavelengths.", "Sunlight (AM1.5G) offers 8.4 mA/cm² above the band gap of 2.34 eV, of which a film 500 nm thick on a mirror, with no reflection at its front, absorbs 2.3 by direct transitions. With only the radiative loss of a perfect absorber with that gap, a film's efficiency would be 4.2%. With so indirect a gap a real film also absorbs with a phonon's help, as silicon does, and could be far more efficient. That is as uncertain as the absorption near the edge.", "The shift exceeds the gap that it corrects, so the strength of the absorption near the edge is uncertain. Where that absorption is strong, the index is uncertain too, even at long wavelengths. In a magnet one shift for all transitions is crude, and those within an ion's own shell, which colour many such crystals, are missing. With Pu, spin–orbit coupling could lower the edge by anything from almost nothing to about 1.2 eV, and no value from this spectrum is corrected for that. If p, d or f levels of Pu form a band edge, spin–orbit coupling mixes them, which can brighten a weak or forbidden transition, though not one that parity forbids, and can shrink the spread between polarisations. r²SCAN+rVV10 misplaces the f levels of Ce and Pu, so the transitions from or to them are unreliable.", "A weaker band lies below the main absorption, and the onset at 1 per μm may be either's.", "The remaining notes are on the crystal's structure and ground state.", "The ground state's moments on plutonium are the spins alone, without the orbital moments that spin–orbit coupling brings. The real moments on plutonium, and their order, may be quite different, or they may vanish.", "The magnetic order is undecided, since the states that were compared may fill their orbitals differently."]}, "run_times": {"this_property": ["HSE06 single point with band energies, with its SCF unconverged (12 atoms, 3×3×3 k-mesh, bands at 7 k-points, spin-polarised): 2.4 min on 16 vCPUs (Intel Xeon).", "HSE06 single point with band energies, 2 runs (12 atoms, 3×3×3 k-mesh, bands at 7 k-points, spin-polarised): 17 to 21 min each on 16 vCPUs (Intel Xeon).", "PBEsol+U single point, 2 runs (12 atoms, 8 k-points, spin-polarised): 41 s to 6.5 min each on 4 vCPUs (Intel Xeon).", "PBEsol+U search for the lowest filling of the orbitals (12 atoms, 8 k-points, spin-polarised, light settings): 3.5 min on 4 vCPUs (Intel Xeon).", "r²SCAN+rVV10 single point with independent-particle optics, 2 runs (12 atoms, 100 k-points, spin-polarised): 2.7 min (1 k-point for the optics, 53 empty bands) and 33 min (107 empty bands, k·p interpolation between the k-points) on 16 vCPUs.", "Together these used 21 vCPU-hours."]}}